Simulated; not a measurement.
{"formula": "Rh3SiB", "space_group": "P2_1/m", "property": "Bader charges", "method": {"name": "r²SCAN, with Bader's analysis of the density", "program": "our DFT code", "known_error": "In our tests on over 100 crystals, our DFT code's and VASP's mean charges of an element differed by 0.01 e in the median, and by about 0.3 e at most, in perchlorates, where our DFT code's match a calculation with all the electrons."}, "notes": ["Sites are numbered by element in the order of the structure's list, and are given only where an element's atoms differ by 0.05 e or more.", "A Bader charge is not an oxidation state: in a salt it's usually smaller, and in an alloy it also counts how the atoms share the space.", "Our own script averages the atoms' charges, and gives any maximum of the density on a bond between two like atoms of a non-metal or metalloid to those atoms.", "Electrons between the atoms, as in an electride, count as an atom's unless the density has a maximum there."], "structure": {"cell": {"a": 5.793, "b": 3.729, "c": 6.013, "beta": 112.29}, "sites": [["Rh", "2e", 0.0539, 0.25, 0.2345], ["Rh", "2e", 0.3147, 0.25, 0.9222], ["Rh", "2e", 0.6529, 0.25, 0.421], ["Si", "2e", 0.6775, 0.25, 0.8235], ["B", "2e", 0.0473, 0.25, 0.582]], "relaxed_in": "r²SCAN", "starting_structure": "a calculated one from the Alexandria database"}, "values": {"mean_charges_e": {"Rh": -0.38, "Si": 0.91, "B": 0.25}, "charges_of_unlike_sites_e": {"Rh1": -0.26, "Rh2": -0.61, "Rh3": -0.28}, "mean_basin_volumes_Å3": {"Rh": 14.7, "Si": 9.7, "B": 6.2}}, "ground_state": {"method": "r²SCAN", "program": "our DFT code", "energy_above_hull_meV_per_atom": 64, "magnetic_order": "none"}, "run_times": {"this_property": ["Our DFT code, r²SCAN single point with Bader charges (10 atoms, 770 k-points): 20 s on 16 vCPUs (AMD EPYC)."]}}